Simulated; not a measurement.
{"formula": "La6Ge3SeS2", "space_group": "C2/m", "property": "relaxed structure and formation energy", "method": {"name": "r²SCAN+rVV10", "program": "dft"}, "notes": ["A learned potential took the relaxation's first steps, and DFT finished it. No distortion of lower symmetry was looked for, except any that an order of spins or orbitals brings, so the crystal may be unstable against one.", "The hull is built from a list of measured and predicted phases of these elements, in the same method. Most of those were relaxed by a learned potential and then loosely by DFT, which in a few left the potential's cell as it was.", "A label such as La1 counts that element's sites, in the structure's order.", "The formation energy is relative to double hcp La, diamond Ge, trigonal Se and orthorhombic S₈.", "Our list of phases has no other structure of this formula, so none was compared."], "caution": "Some of these results are doubtful; see the notes after them.", "values": {"formation_energy_eV_per_atom": -1.702, "energy_above_hull_meV_per_atom": 32, "cohesive_energy_eV_per_atom": 5.57, "band_gap_eV": 0.0, "states_at_fermi_level_per_eV_per_atom": 0.19, "unenhanced_sommerfeld_coefficient_mJ_per_K2_per_mol_of_atoms": 0.44, "density_g_per_cm3": 5.75, "volume_Å3_per_atom": 28.74, "magnetic_order": "none", "dimensions_of_bonding": 3, "is_polar": false, "nearest_neighbours_Å": {"La–Ge": 3.02, "La–S": 3.06, "La–Se": 3.1}, "neighbours": {"La1": "3 Ge at 3.06 Å and 3 S at 3.06 Å", "La2": "3 Ge (1 at 3.03 and 2 at 3.06 Å), 2 S at 3.07 Å and 1 Se at 3.11 Å", "La3": "3 Ge (2 at 3.02 and 1 at 3.06 Å), 1 S at 3.07 Å and 2 Se at 3.10 Å", "Ge1 and Ge2": "6 La at 3.02 to 3.06 Å [octahedron]", "Se": "6 La (4 at 3.10 and 2 at 3.11 Å) [SeLa₆ octahedron]", "S": "6 La (3 at 3.06 and 3 at 3.07 Å) [SLa₆ octahedron]"}, "lowest_mixture_of_other_formulas": [{"formula": "La2GeS", "space_group": "I4_1/amd", "share_of_atoms": 0.667, "formation_energy_eV_per_atom": -1.758, "structure_is_from": "Alexandria"}, {"formula": "La3GeSe2", "space_group": "Immm", "share_of_atoms": 0.25, "formation_energy_eV_per_atom": -1.928, "structure_is_from": "OQMD"}, {"formula": "LaGe", "space_group": "Cmcm", "share_of_atoms": 0.083, "formation_energy_eV_per_atom": -0.961, "structure_is_from": "the Materials Project"}], "energy_above_that_mixture_meV_per_atom": 32}, "structure": {"cell": {"a": 18.856, "b": 4.339, "c": 8.649, "beta": 102.88}, "sites": [["La", "4i", 0.1665, 0, 0.0835], ["La", "4i", 0.1692, 0, 0.584], ["La", "4i", 0.4997, 0, 0.2436], ["Ge", "2a", 0, 0, 0], ["Ge", "4i", 0.3339, 0, 0.6678], ["Se", "2c", 0, 0, 0.5], ["S", "4i", 0.3328, 0, 0.1661]], "relaxed_in": "r²SCAN+rVV10", "before_relaxation": {"source": "a calculated one from the Alexandria database", "space_group": "C2/m", "cell": {"a": 18.884, "b": 4.346, "c": 8.665, "beta": 103.04}, "sites": [["La", "4i", 0.1671, 0, 0.0824], ["La", "4i", 0.1689, 0, 0.585], ["La", "4i", 0.499, 0, 0.2442], ["Ge", "2a", 0, 0, 0], ["Ge", "4i", 0.3341, 0, 0.668], ["Se", "2c", 0, 0, 0.5], ["S", "4i", 0.3327, 0, 0.1661]]}}, "notes_on_the_results": {"notes": ["The states at the Fermi level are averaged over about 0.1 eV. Its bands overlap so little that this average may be what gives it most of them, so they and the Sommerfeld coefficient are only rough.", "Through its 3 S, La1 shares edges with 3 La, and corners with 9 La (La–S–La 89 to 180°). Through its 1 Se and 2 S, La2 shares edges with 3 La, and corners with 9 La (La–S/Se–La 90 to 180°). Through its 2 Se and 1 S, La3 shares edges with 3 La, and corners with 9 La (La–S/Se–La 89 to 180°). That count leaves out Ge.", "No lower state came from starting with parallel spins.", "It has no gap, as the valence and conduction bands overlap, by at least 0.18 eV.", "Its bands, in r²SCAN+rVV10, touch or overlap only slightly, and that functional can close a real gap."], "on_the_method": {"known_error": "On compounds with a large volume per atom in our tests, it missed measured formation enthalpies by 0.06 eV per atom and volumes by 1.7% on average. Its competing phases and elements may have used any of our builds. Put on one zero, their energies agreed within 0.13 meV per atom in nine of ten, but about one magnetic run in fifty ended in another state."}}, "run_times": {"relaxation_and_ground_state": ["The learned potential PET-MAD, first guess at the structure, which DFT may not use (12 atoms): 13 s on 4 vCPUs (AMD EPYC).", "r²SCAN+rVV10 single point (12 atoms, 36 k-points, spin-polarised): 25 s on 4 vCPUs (AMD EPYC).", "r²SCAN+rVV10 single point, 4 runs (12 atoms): from 8 s (96 k-points, light settings) to 14 s (288 k-points) on 16 vCPUs (AMD EPYC), summing to 45 s.", "r²SCAN+rVV10 relaxation (12 atoms, 135 k-points, 5 steps): 19 s on 16 vCPUs (AMD EPYC).", "r²SCAN+rVV10 single point with band energies, 3 runs (12 atoms, 162 k-points): from 16 s (bands at 45 k-points) to 22 s (bands at 204 k-points) on 16 vCPUs (AMD EPYC), summing to 54 s.", "Together these used 34 vCPU-minutes."]}}